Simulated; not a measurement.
{"formula": "Cs2NaRuCl6", "space_group": "P-3m1", "property": "electric field gradients and quadrupole couplings", "method": {"name": "r²SCAN+rVV10", "program": "dft", "known_error": "In our tests on 74 crystals, none a known magnet or with a U, 83 quadrupole couplings lay typically 10% from the measured ones, but small ones can be far off, and in four salts with nearly degenerate d orbitals Fe's Mössbauer splittings were mostly 1.6 to 3 times too large."}, "notes": ["The gradients are for atoms at rest. Vzz is the tensor's principal value of largest size. A coupling is the size of eQVzz/h, for the isotope's tabulated quadrupole moment Q (Stone, IAEA, INDC(NDS)-0833, 2021).", "The gradients are those of the magnetic state, whose order, uneven filling of the orbitals or slight distortion can give a site a gradient or an asymmetry that the structure's symmetry forbids. Where it makes a site's atoms differ, the largest is given. An NQR line leaves out the hyperfine field of that order, which would split it.", "The remaining notes are on the crystal's structure and ground state.", "Without a U, the gap in r²SCAN+rVV10 of a compound with moments on an open d shell can be several times too narrow.", "r²SCAN+rVV10 can choose the wrong magnetic order, or give one to a crystal that really has none."], "caution": "The crystal's structure or ground state is in some doubt; see the notes after the results.", "structure": {"cell": {"a": 7.13, "c": 6.328}, "sites": [["Cs", "2d", "1/3", "2/3", 0.2553], ["Na", "1a", 0, 0, 0], ["Ru", "1b", 0, 0, 0.5], ["Cl", "6i", 0.1595, 0.8405, 0.714]], "relaxed_in": "r²SCAN+rVV10", "starting_structure": "a calculated one, made by putting other elements into a structure from the Materials Project or the Crystallography Open Database and relaxing it with the learned potential PET-OMat"}, "values": {"sites": {"Cs": {"Vzz_1e21_V_per_m2": 4.39, "asymmetry": 0.35, "isotope": "133Cs", "quadrupole_coupling_size_MHz": 0.364, "highest_NQR_line_MHz": 0.077}, "Na": {"Vzz_1e21_V_per_m2": -0.46, "asymmetry": 0.09, "isotope": "23Na", "quadrupole_coupling_size_MHz": 1.16, "highest_NQR_line_MHz": 0.581}, "Ru": {"Vzz_1e21_V_per_m2": 17.4, "asymmetry": 0.69, "isotope": "101Ru", "quadrupole_coupling_size_MHz": 194, "highest_NQR_line_MHz": 53.9}, "Cl": {"Vzz_1e21_V_per_m2": 15.2, "asymmetry": 0.2, "Vzz_axis": "towards a neighbouring Ru", "isotope": "35Cl", "quadrupole_coupling_size_MHz": 30.1, "highest_NQR_line_MHz": 15.1}}}, "ground_state": {"method": "r²SCAN+rVV10", "program": "dft", "energy_above_hull_meV_per_atom": 5, "magnetic_order": "antiferromagnetic", "kind_of_order_is_decided_in_this_method": false}, "notes_on_the_results": {"notes": ["By Löwdin's projections, Cl's p orbital along the axis of Vzz holds 1.66 electrons, and the two across it 1.89 each on average. These counts move charge from anions to cations, so they compare only between sites with like neighbours, and to about 0.03 electron. In our tests such counts followed large changes of a gradient, but not always those of about 10%.", "The remaining notes are on the crystal's structure and ground state.", "The magnetic order is undecided, since the lowest states are too close to rank with confidence.", "A distortion to a lower symmetry strains the crystal by up to 0.4% and shifts atoms by up to 0.02 Å, which is averaged out in the structure that is given.", "The ground state leaves out spin–orbit coupling, which is strong on Ru, and can change or remove the moments, and with them the order and any gap."]}, "run_times": {"this_property": ["r²SCAN+rVV10 single point with electric field gradients (20 atoms, 81 k-points, spin-polarised): 67 s on 16 vCPUs (Intel Xeon).", "r²SCAN+rVV10 single point (20 atoms, 81 k-points, spin-polarised): 73 s on 16 vCPUs (Intel Xeon).", "Together these used 37 vCPU-minutes."]}}